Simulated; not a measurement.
{"formula": "BaH2", "space_group": "Pnma", "property": "relaxed structure and ground state", "method": {"name": "PBE", "program": "VASP 6.6.1", "in_general": "The crystal is relaxed with density functional theory in VASP, a plane-wave PAW code, using PBE, a GGA functional, with spin. DFT starts from a learned potential's guess (PET-MAD or PET-OMat) where that lies near the starting structure, and from the starting structure too where the guess goes far. A few collinear magnetic orders are tried wherever a moment survives, and the relaxation keeps the starting symmetry unless such an order lowers it. All this is at 0 K, for perfectly ordered crystals, without zero-point energy, spin–orbit coupling, a Hubbard U or long-range dispersion forces. VASP gives the energies, forces and stresses, and our own optimiser moves the atoms and the cell, with the stress corrected for the finite cutoff."}, "values": {"volume_Å3_per_atom": 18.54, "density_g_per_cm3": 4.16, "formation_energy_eV_per_atom": -0.511, "band_gap_eV": 2.85, "least_direct_gap_eV": 3.39, "magnetic_order": "none"}, "structure": {"cell": {"a": 6.826, "b": 4.155, "c": 7.845}, "sites": [["Ba", "4c", 0.2389, 0.25, 0.1122], ["H", "4c", 0.3552, 0.25, 0.4282], ["H", "4c", 0.4717, 0.25, 0.8192]], "relaxed_in": "PBE", "starting_structure": "a measured one from the Crystallography Open Database", "before_relaxation": {"space_group": "Pnma", "cell": {"a": 6.792, "b": 4.168, "c": 7.858}, "sites": [["Ba", "4c", 0.2397, 0.25, 0.1114], ["H", "4c", 0.354, 0.25, 0.4135], ["H", "4c", 0.457, 0.25, 0.826]]}}, "measured": ["Measured at an unlisted temperature: a = 6.792 Å, b = 4.168 Å and c = 7.858 Å (Zeitschrift für Kristallographie 209, 458, 1994; COD 8103886). The relaxed volume is the same. In the measured cell, the relaxed fractional coordinates put every atom but H within 0.01 Å of its measured place, and every H within 0.12 Å. A measured place of H is often rough, above all where it was found with X-rays, which hardly see H and put it too near the atom that it is bonded to."], "notes_on_the_results": {"notes": ["Relaxed BaH₂: space group Pnma, 12 atoms in the primitive cell, 18.54 Å³ per atom, 4.16 g/cm³", "Neighbours: Ba has 9 H at 2.60 to 3.00 Å. H1 has 4 Ba (1 at 2.60, 2 at 2.61 and 1 at 2.64 Å). H2 has 5 Ba (1 at 2.79, 2 at 2.92 and 2 at 3.00 Å).", "Formation energy: −0.511 eV per atom, from bcc Ba (space group Im-3m) and H₂ molecules.", "Magnetism: no moments survive from a start with parallel spins.", "Band gap (PBE): 2.85 eV, indirect, from a point near k = (0.27, 0, 0) to a point near k = (0.4, 0.33, 0). The least direct gap is 3.39 eV, at a point near k = (0.4, 0.33, 0). Here k is in the reciprocal axes of the conventional cell."]}, "run_times": {"this_calculation": ["VASP, PBE single point, 2 runs (12 atoms): 32 s (90 k-points) and 39 s (24 k-points, spin-polarised, light settings) on 16 vCPUs (AMD EPYC).", "The learned potential PET-OMat, finite-difference Hessian to precondition DFT's relaxation (12 atoms): 11 s on 4 vCPUs (AMD EPYC).", "VASP, PBE relaxation (12 atoms, 24 k-points, 3 steps): 43 s on 16 vCPUs (AMD EPYC).", "VASP, PBE single point with band energies (12 atoms, 54 k-points, bands at 143 k-points): 70 s on 16 vCPUs (AMD EPYC).", "Together these used 50 vCPU-minutes."]}}